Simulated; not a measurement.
{"formula": "Ba3Te2O9", "space_group": "P6_3/mmc", "property": "lattice thermal conductivity", "of": {"temperature_K": 300}, "method": {"name": "the phonons' Boltzmann equation with three-phonon, four-phonon and isotope scattering, and wave-like tunnelling between branches, on forces from r²SCAN", "program": "The DFT code, phono3py 4.13 and FourPhonon 1.3, with our own scripts for the force constants", "known_error": "In our test of r²SCAN near 300 K on 44 crystals that are bonded in three dimensions, it lay typically 13% above single crystals' measured values and 50% above polycrystals', and one in ten was off by a factor of 2."}, "notes": ["The conductivity is a mean over directions, for the perfect lattice as it is at 0 K, whether or not that survives to this temperature.", "The force constants were fitted to the forces in 46 randomly displaced supercells, with Born charges found by perturbation theory with r²SCAN.", "The strongest bonds set the cubic forces' share, which says little of a loosely held atom.", "The carriers' medians are weighted by the heat that each mode carries, and that of the free path needn't be the product of the other two. These medians follow whichever modes still carry the heat, so more scattering can raise them.", "Branches are counted from the lowest at each wavevector.", "The phonons' mesh has 243 wavevectors, and a listed mode's share of the heat is that of all its equivalent wavevectors together. The modes nearest Γ also stand for the longer waves that the mesh misses, so their shares, and those of the lowest frequencies, depend on the mesh.", "Tunnelling between branches is in the conductivity, and is left out of the shares of the heat and of the medians.", "The grains' walls are taken to scatter every phonon. The values by axis within one grain have the bulk crystal's tunnelling.", "An element's sites are numbered in the order in which the structure lists them.", "Wavevectors q are in the reciprocal axes of the conventional cell.", "The values leave out spin–orbit coupling.", "The remaining notes are on the crystal's structure and ground state.", "The gap in r²SCAN is typically 20 to 30% too narrow, by our tests."], "values": {"conductivity_W_per_m_K": 2.1, "conductivity_by_axis_W_per_m_K": {"a": 2.0, "b": 2.0, "c": 2.3}, "isotopically_pure_conductivity_W_per_m_K": 2.1, "conductivity_in_100_nm_grains_W_per_m_K": 1.7, "conductivity_by_axis_within_one_100_nm_grain_W_per_m_K": {"a": 1.7, "b": 1.7, "c": 1.9}, "frequency_below_which_heat_is_carried_in_100_nm_grains_cm-1": {"50%": 70, "90%": 331}, "percent_of_heat_by_the_lowest_three_branches_in_100_nm_grains": 35, "lattice_thermal_diffusivity_mm2_per_s": 0.98, "isochoric_heat_capacity_MJ_per_m3_K": 2.14, "heat_carriers": {"median_free_path_nm": 9.9, "median_speed_km_per_s": 2.2, "median_lifetime_ps": 4.9, "percent_of_heat_capacity_that_carries_half_the_heat": 1.6}, "frequency_below_which_heat_is_carried_cm-1": {"50%": 52, "90%": 318}, "percent_of_heat_by_frequency_cm-1": {"0 to 50": 50, "50 to 100": 22, "100 to 150": 12, "150 to 200": 3, "200 to 250": 2, "250 to 300": 2, "300 to 350": 4, "350 to 400": 2, "over 400": 5}, "percent_of_heat_by_branch": {"1": 13, "2": 18, "3": 9, "4": 4, "5": 11, "6": 1, "7 to 84": 43}, "modes_that_carry_the_most_heat": [{"branch": 2, "at": "q = (1/9, 0, 1/3)", "equivalent_wavevectors": 12, "frequency_cm-1": 28, "speed_km_per_s": 2.5, "lifetime_ps": 24, "percent_of_heat": 6.8}, {"branch": 3, "at": "q = (1/9, 0, 0)", "equivalent_wavevectors": 6, "frequency_cm-1": 34, "speed_km_per_s": 4.6, "lifetime_ps": 12, "percent_of_heat": 5.8}, {"branch": 5, "at": "q = (0, 0, 1/3)", "equivalent_wavevectors": 2, "frequency_cm-1": 33, "speed_km_per_s": 4.1, "lifetime_ps": 33, "percent_of_heat": 5.4}, {"branch": 5, "at": "q = (1/9, 0, 1/3)", "equivalent_wavevectors": 12, "frequency_cm-1": 43, "speed_km_per_s": 3.8, "lifetime_ps": 7.8, "percent_of_heat": 4.7}, {"branch": 2, "at": "q = (1/9, 0, 0)", "equivalent_wavevectors": 6, "frequency_cm-1": 19, "speed_km_per_s": 2.5, "lifetime_ps": 28, "percent_of_heat": 3.7}, {"branch": 1, "at": "q = (1/9, 0, 1/3)", "equivalent_wavevectors": 12, "frequency_cm-1": 24, "speed_km_per_s": 2.2, "lifetime_ps": 13, "percent_of_heat": 2.8}, {"branch": 1, "at": "q = (1/9, 0, 0)", "equivalent_wavevectors": 6, "frequency_cm-1": 14, "speed_km_per_s": 1.9, "lifetime_ps": 24, "percent_of_heat": 2.0}, {"branch": 1, "at": "q = (1/9, 1/9, 1/3)", "equivalent_wavevectors": 12, "frequency_cm-1": 36, "speed_km_per_s": 2.4, "lifetime_ps": 9.2, "percent_of_heat": 1.8}], "heat_capacity_weighted_anharmonic_linewidth_percent_of_frequency": 2.7, "cubic_forces_at_classical_thermal_displacements_percent_of_harmonic": 14, "four_phonon_percent_of_heat_carrying_phonons_scattering": 10, "tunnelling_percent_of_conductivity": 13}, "structure": {"cell": {"a": 5.88, "c": 14.359}, "sites": [["Ba", "2c", "1/3", "2/3", 0.25], ["Ba", "4f", "1/3", "2/3", 0.5608], ["Te", "4e", 0, 0, 0.1495], ["O", "6h", 0.8572, 0.7144, 0.25], ["O", "12k", 0.1634, 0.3268, 0.0911]], "relaxed_in": "r²SCAN", "starting_structure": "a measured one from the Crystallography Open Database"}, "ground_state": {"method": "r²SCAN", "program": "dft", "energy_above_hull_meV_per_atom": 0, "magnetic_order": "none"}, "notes_on_the_results": {"notes": ["The conductivity would be 10% higher without four-phonon scattering, and unchanged in the relaxation-time approximation.", "Our own correction for the longest sound waves, which phono3py's mesh samples poorly, gives 12% of the conductivity.", "Tunnelling isn't calculated again for the mean values without four-phonon scattering, with one isotope of each element and in grains, but is held at 0.28 W/(m K).", "By the fitted force constants, the lowest optical mode at Γ is 51 cm⁻¹, moving the atoms mostly perpendicular to c, with 73% of its kinetic energy on Ba (73% on Ba2), 15% on Te and 13% on O (12% on O2); and the lowest mode of the waves that double the cell, at A, is 24 cm⁻¹, moving the atoms mostly perpendicular to c, with 52% of its kinetic energy on Ba (36% on Ba2 and 16% on Ba1), 30% on Te and 18% on O (13% on O2). Under 40 cm⁻¹ the fit can be off by tens of cm⁻¹, and can hide a weak instability.", "A separate calculation of its harmonic spectrum, by frozen waves, found no imaginary mode at its own wavevectors."]}, "run_times": {"this_property": ["Drawing of randomly displaced supercells: 3 s on 4 vCPUs (AMD EPYC).", "r²SCAN single point, 50 runs: from 9 s (84 atoms, 3 k-points) to 42 s (140 atoms, 6 k-points) on 16 vCPUs (AMD EPYC), summing to 16 min.", "r²SCAN DFPT permittivity and Born charges with their ground state (28 atoms, 32 k-points, further k-points of its own for the field's response): 25 s on 16 vCPUs (AMD EPYC).", "phono3py and FourPhonon, phonon Boltzmann transport with three-phonon scattering and randomly sampled four-phonon processes, after a fit of force constants to given forces (28 atoms, 243 three-phonon q-points): 4.4 min on 16 vCPUs (AMD EPYC).", "Together these used 5.6 vCPU-hours."]}}